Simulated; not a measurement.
{"material": "amorphous Sc₂O₃ on Ge", "family": "amorphous insulators on silicon, germanium and other cubic channels", "design": {"channel": "Ge", "host": "Sc", "guest": null, "share": 0.4, "nitrogen": 0}, "what": "band alignment of amorphous Sc₂O₃ and Ge(001), as the mean of 10 stacks", "method": "A stack is periodic, with two abrupt interfaces on Ge(001), and has no native oxide, interlayer or hydrogen. No fixed charge is added. The insulator has just enough extra anions to take the electrons of the faces' cut bonds. The insulator was melted and quenched between the faces by the learned potential PET-MAD, with every mass set to 25 u, under restraints that keep the channel whole, its back bonds free of anions, the anions apart and the film unpolarised. Then r²SCAN relaxed it for up to about eight steps at one k-point, with the channel's inner planes held, and lined up the two sides by the potentials at their atoms. The insulator's edges are medians over 5 cells of the glass alone, which PET-MAD quenched and r²SCAN relaxed. They are from PBE0 with 1/ε∞ of exact exchange, in one snapshot of PET-MAD's zero-point and 300 K vibrations. The channel's edges are HSE06's at r²SCAN's lattice, with the valence edge raised as spin–orbit coupling raises r²SCAN's. The code is our DFT code, but for the channel's lattice and spin–orbit shift and the glass's ε∞, which are VASP's. VASP is version 6.6.1, in our patched build r9 for the channel, and our patched build r10 for the permittivity. Stacks and cells of the glass are tested by their structures, with limits of our own, and those that fail are left out of the means. A stack fails if no chain of bonds leads through its insulator, if it holds a molecule of N₂, or if it partly crystallised. A cell of the glass fails for either of the last two reasons, and also counts as partly crystallised if neighbouring cations' bond-order vectors q₆ overlap by over 0.5 on average. One with a bond between two anions is also run in r²SCAN on 2×2×2 k-points, and fails unless it has a gap of at least 0.5 eV there. Any that fail several tests are counted under only one. The method's own check against measurements was made without these tests. In 1 of the 5 cells of the glass that count, the conduction edge passes over a different number of empty levels in the snapshot than at rest, so its shift with the vibrations is partly a change of level. PET-MAD gives forces in two ways, as the gradient of its energy and by a quicker direct prediction, which needn't agree with it. The glass alone was quenched with the gradient. The stacks, and the glasses in the method's own check against measurements, were quenched with the direct forces. On average, the middles of the stacks' films are 90% as dense as the glass. In 2 of the 10 stacks that count, the potential bends inside the channel as if that had lost electrons to the film. The optical permittivity is from r²SCAN in VASP.", "check_against_measurements": {"summary": "This method failed its check, against internal photoemission from one group on 12 channels and photoemission from seven groups on silicon. Between channels, a change in the insulator's conduction edge over the channel's valence edge was 0.68 eV off (root mean square), where 0.5 was allowed and predicting no change gives 0.70. A change of insulator was 0.69 eV off for electrons, against 0.64, and 0.87 for holes, against 0.92. Without silica, both were about twice as far off as predicting no change. Against internal photoemission, the conduction edges of insulators other than silica lay 0.5 eV too low on silicon, on average, and 0.5 eV too high on germanium. Barriers for holes were 0.7 eV too high on average, and Al₂O₃'s and HfO₂'s on silicon 0.9 to 2.3 eV too high. Nine of the alloy channels weren't compared, SiGe among them. The channel's gap, which the barrier for electrons subtracts, is unchecked, as are the density, the permittivity and the bonds.", "properties": {}}, "caveats": ["The potential feels no long-range field, and it sets where the ions near the interface end up, and so the interface's dipole. Melting eight pairs again in r²SCAN moved their mean barriers by up to 0.7 eV, and the standard errors leave that out.", "A stack has a gap if r²SCAN gives it over 0.3 eV at its one k-point. The others are averaged in, and the mean is unsound if they are the majority.", "By our own rule, a cell is partly crystallised if its cations' strongest Bragg peak is over half a perfect crystal's. Glassy ones have 0.15 to 0.4 of it, and some lie between.", "The hybrid's gaps of these glasses can miss those of real films by about 2 eV either way. Silica's is 9.9 eV against a measured 8.9 (Afanas'ev and Stesmans, 2000)."], "percent_of_stacks_with_a_gap": 90.0, "channel_gap_ev": 0.618, "values": {"electron_barrier_ev": 2.522, "hole_barrier_ev": 2.662, "insulator_gap_ev": 5.801, "density_g_cm3": 3.718, "optical_permittivity": 4.258}, "standard_errors_of_sampling": {"electron_barrier_ev": 0.144, "hole_barrier_ev": 0.119, "insulator_gap_ev": 0.154, "density_g_cm3": 0.042, "optical_permittivity": 0.049}, "standard_deviation_between_stacks_ev": 0.313, "with_the_glass_edges_from": {"r2scan": {"electron_barrier_ev": 1.936, "hole_barrier_ev": 1.765}, "hse06": {"electron_barrier_ev": 2.433, "hole_barrier_ev": 2.432}, "dielectric_dependent_pbe0_at_rest": {"electron_barrier_ev": 2.757, "hole_barrier_ev": 2.756}}, "tests_of_the_structures": {"stacks": {"calculated": 10, "passed": 10}, "cells_of_the_glass": {"calculated": 6, "passed": 5, "partly_crystallised": 1}}, "definitions": "The barrier for holes is the channel's valence edge less the insulator's, and that for electrons is the insulator's conduction edge less the channel's. By our own rule, the glass's valence edge passes over one filled level for every 20 anions, which in oxides usually puts it 0.2 to 0.7 eV under the highest, and with nitrogen can put it further. Its conduction edge passes over up to as many empty levels that are spread over fewer than ten atoms.", "run_times": ["r²SCAN and HSE06 on the channel's crystal in our DFT code (8 atoms): 44 s on 16 vCPUs (Intel Xeon).", "melt and quench of the insulator on the channel with PET-MAD, 10 runs (234 atoms): 575 to 1,744 s each on 16 vCPUs (AMD EPYC, Intel Xeon).", "r²SCAN relaxation of the stack in our DFT code, 10 runs (234 atoms): 236 to 399 s each on 16 vCPUs (AMD EPYC, Intel Xeon).", "melt, quench and vibrations of the glass with PET-MAD, on its energy's gradient, 6 runs (105 atoms): 5,042 to 5,521 s each on 4 vCPUs (AMD EPYC).", "r²SCAN relaxation of the glass in our DFT code, 6 runs (105 atoms): 100 to 505 s each on 16 vCPUs (AMD EPYC, Intel Xeon).", "levels of the glass in our DFT code, once with HSE06 and twice with dielectric-dependent PBE0, 6 runs (105 atoms): 187 to 273 s each on 16 vCPUs (AMD EPYC)."]}